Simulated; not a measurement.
{"formula": "BaCaZn3", "space_group": "Cmcm", "property": "electric field gradients and quadrupole couplings", "method": {"name": "r²SCAN", "program": "dft", "known_error": "In our tests on 74 crystals, 83 quadrupole couplings of various elements lay typically 10% from the measured ones, and within 25% four times in five, though small ones can be far off."}, "notes": ["The gradients are for atoms at rest. Vzz is the tensor's principal value of largest size. A coupling is the size of eQVzz/h, for the isotope's tabulated quadrupole moment Q (Stone, IAEA, INDC(NDS)-0833, 2021). A site's number counts its element's sites in the structure's order."], "caution": "Some of these results are doubtful; see the notes after them.", "structure": {"cell": {"a": 4.443, "b": 27.736, "c": 4.474}, "sites": [["Ba", "4c", 0, 0.0748, 0.25], ["Ca", "4c", 0, 0.7924, 0.25], ["Zn", "4c", 0, 0.3735, 0.25], ["Zn", "4c", 0, 0.4756, 0.25], ["Zn", "4c", 0, 0.6744, 0.25]], "relaxed_in": "r²SCAN", "starting_structure": "a calculated one from the Alexandria database"}, "values": {"sites": {"Ba": {"Vzz_1e21_V_per_m2": 6.42, "asymmetry": 0.59, "isotope": "137Ba", "quadrupole_coupling_size_MHz": 36.7, "highest_NQR_line_MHz": 19.4}, "Ca": {"Vzz_1e21_V_per_m2": 0.56, "asymmetry": 0.62, "isotope": "43Ca", "quadrupole_coupling_size_MHz": 0.551, "highest_NQR_line_MHz": 0.113}, "Zn1": {"Vzz_1e21_V_per_m2": 5.94, "asymmetry": 0.05, "Vzz_axis": "along a", "isotope": "67Zn", "quadrupole_coupling_size_MHz": 17.5, "highest_NQR_line_MHz": 5.26}, "Zn2": {"Vzz_1e21_V_per_m2": 6.78, "asymmetry": 0.01, "Vzz_axis": "along a", "isotope": "67Zn", "quadrupole_coupling_size_MHz": 20.0, "highest_NQR_line_MHz": 6.0}, "Zn3": {"Vzz_1e21_V_per_m2": 4.47, "asymmetry": 0.76, "Vzz_axis": "along a", "isotope": "67Zn", "quadrupole_coupling_size_MHz": 13.2, "highest_NQR_line_MHz": 3.63}}}, "ground_state": {"method": "r²SCAN", "program": "dft", "energy_above_hull_meV_per_atom": 64, "magnetic_order": "none"}, "notes_on_the_results": {"notes": ["At Ba and Ca, a coarser mesh of k-points may change the gradient by up to a quarter, or by 0.04 × 10²¹ V/m² where it is small."]}, "run_times": {"this_property": ["r²SCAN single point with electric field gradients, 2 runs (10 atoms): 20 s (720 k-points) and 33 s (1,440 k-points) on 16 vCPUs (AMD EPYC)."]}}